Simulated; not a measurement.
{"title": "On LaF₃(0001), CF₃COOH hands one CF₃COO to one La atom, and leaves with one of the surface's halogen atoms", "sort": "barrier of a ligand exchange", "process": "A model of a step in thermal atomic layer etching. Materials and reagents are varied systematically, so this pair needn't be a known or workable etch.", "equation": "F* + CF₃COOH → CF₃COO* + HF", "notation": "A star marks what is bound to the surface. Each gas is the one written molecule, though some would condense or form dimers, as those of Al and Ga do strongly.", "surface": "LaF₃(0001). The reacting atom is one of the top La atoms, chosen for its low coordination. It starts with 9 F as neighbours, of which no F is terminal. Only paths that hand the ligand to that atom were searched.", "series": [{"series": "On fluorides and fluorinated surfaces, CF₃COOH hands one CF₃COO to a metal atom, and leaves with one of the surface's halogen atoms", "what_changes": "the surface", "here": "LaF₃(0001)"}, {"series": "On LaF₃(0001), HL hands one L to one La atom, and leaves with one of the surface's halogen atoms", "what_changes": "the ligand L", "here": "CF₃COO"}], "method": {"slab": "The slab was cut from the crystal, at r²SCAN+rVV10's lattice, as a stoichiometric and nonpolar one whose ending the learned potential PET-MAD chose. Both its sides were relaxed in r²SCAN+rVV10 before its lowest atoms were held. For this record DFT relaxed all but the 24 held atoms of the slab's 108 (La₂₇F₈₁), in a periodic cell of 12.39 by 12.39 Å at 60° (1.33 nm²) that is 27.5 Å high.", "dft": "Plane-wave PAW DFT, with a cutoff of 570 eV (around which the plane waves fade out), the Γ point alone, Gaussian smearing of 0.02 eV and a dipole correction. Each gas is one molecule in a box, at the same cutoff. Structures were converged on r²SCAN+rVV10's own forces, to 0.03 eV/Å unless a doubt says otherwise, by our optimiser, in which a learned potential only chooses the next point. Each energy is then a single point with a search for lower electronic states, magnetic ones included. The values in HSE06-D3(BJ), rev-vdW-DF2, RPBE and ωB97M-V are such single points on r²SCAN+rVV10's structures, and not those methods' own minima or saddles. RPBE has no dispersion term, so can put a state that dispersion binds, as it does a large adsorbed molecule, far too high.", "search": "Paths were searched with the potential PET-MAD (PET-MAD-S 1.6, learned from r²SCAN without spin), with D3(BJ) added. From 32 choices of reacting atoms it relaxed 203 poses with the bonds half made, tried to climb from 40 of them to saddles, and drove the bonds from 20 other starts, and found 9 paths, repeats included. The choices were of these sorts: H goes to a bridging F of the same La atom; H goes to a bridging F that isn't bonded to that La atom. 5 of the lowest paths were then tried in the DFT run that was kept. The record gives one that runs downhill from the gas if there is one, and otherwise the lowest, preferring those without side reactions. Each saddle has a negative curvature in DFT, and was followed down on both sides. A lower path, or another reaction altogether, may exist. Any barrier between the gas and the path's start wasn't searched for in DFT. Where a path's products lie above its saddle, it was ranked mostly by their energy in the potential. The potential also searched for deeper bound states, from about 30 starts in which the ligand had already passed. In r²SCAN+rVV10, none had a rise to the products over 0.1 eV above the path's largest.", "zero_point_terms": "They are harmonic, from the vibrations of 12 atoms at and around the reacting bonds, with all the others held.", "warnings": "The optimiser's points go through the program's interface for dynamics, which can warn of a trajectory's energy whenever the search jumps to an unrelated structure. A real change of electronic state at a given structure shows against its single point, and is then listed as a doubt."}, "known_errors": ["This sort missed our check against the temperatures at which chlorosilanes begin to exchange Cl for F on fluoride powders, which tests only an order. Over 14 cases, the path's highest point over the free reagent in r²SCAN+rVV10 put 16 of 22 like pairs (73%) in the measured order, where the mark was 75% and chance gives 50%. No other reagent or sort of surface was tested. Si(CH₃)₄, which doesn't react, lay above SiCl₄ on 5 of the 5 fluorides that have both values, where the mark was 5 of 6. No single step's measured barrier was found.", "A search with twice the effort and another seed led DFT to a highest saddle or a product over 0.1 eV lower in 8 of 28 repeated cases (by up to 1.19 eV), and to another sort of outcome in 3. On bare oxides alone, it found a lower one in 4 of 7. A finer k-mesh changed 14 cases' energies by 0.003 eV on average (0.4% of their mean size), and by at most 0.01.", "Molecules and crystals passed our check of the changes between like cases, against measured or tabulated enthalpies, which include the vibrations that these energies lack. r²SCAN+rVV10's mean errors, with their shares of the enthalpies' mean size, were 0.17 eV (5%) for 19 sublimations of halides, 0.10 eV (9%) for 13 gaseous dimers and adducts, 0.31 eV (33%) for 9 gas reactions that each exchange two to four F for Cl (half of it from InF₃ alone) and 0.33 eV (35%) for 4 reactions that form gaseous acetylacetonates. In the first two groups its values mostly lie above the enthalpies. On r²SCAN+rVV10's structures the four shares were 4, 8, 50 and 52% in HSE06-D3(BJ); 11, 10, 39 and 46% in rev-vdW-DF2; 43, 42, 41 and 53% in RPBE; 4, 5, 35 and 24% in ωB97M-V.", "Energies are electronic ones, extrapolated to no smearing, with no zero-point, thermal or entropy terms and no spin–orbit coupling. They hold for this slab and coverage, and the slab's size wasn't varied for this case."], "doubts": ["Some of these results are doubtful; see the notes after them."], "reacting_bonds": {"site_and_mechanism": "H goes to a bridging F that isn't bonded to that La atom", "bonds_to_form": ["O116–La27", "H109–F97"], "bonds_to_break": ["H109–O110"]}, "outcome": "One saddle was found on the path. The step's largest rise is from the adsorbed complex to the products apart.", "values": [{"quantity": "barrier, for a part of the step", "definition": "The energy of the saddle less that of the adsorbed complex. The path itself starts 0.06 eV above the latter, and no barrier between those two was calculated.", "eV": {"r²SCAN+rVV10": 0.52, "HSE06-D3(BJ)": 0.49, "rev-vdW-DF2": 0.52, "RPBE": 0.57, "ωB97M-V": 0.52}, "agreement": "The slab's 4 methods with dispersion span 0.03 eV, or 6% of r²SCAN+rVV10's value.", "zero_point_term_to_add_eV": {"r²SCAN+rVV10": -0.04}}, {"quantity": "saddle's energy from the gas, for a part of the step", "definition": "The energy of the saddle less that of the reactants apart. It's negative where the saddle lies below the gas's level.", "eV": {"r²SCAN+rVV10": -0.63, "HSE06-D3(BJ)": -0.52, "rev-vdW-DF2": -0.4, "RPBE": 0.54, "ωB97M-V": -0.57}, "agreement": "The slab's 4 methods with dispersion agree on the sign, and span 0.23 eV, or 37% of r²SCAN+rVV10's value. RPBE, without dispersion, has the opposite sign to r²SCAN+rVV10.", "zero_point_term_to_add_eV": {"r²SCAN+rVV10": -0.01}}, {"quantity": "reverse barrier, for a part of the step", "definition": "The energy of the saddle less that of the path's end.", "eV": {"r²SCAN+rVV10": 0.36, "HSE06-D3(BJ)": 0.36, "rev-vdW-DF2": 0.36, "RPBE": 0.37, "ωB97M-V": 0.41}, "agreement": "The slab's 4 methods with dispersion span 0.05 eV, or 14% of r²SCAN+rVV10's value.", "zero_point_term_to_add_eV": {"r²SCAN+rVV10": -0.01}}, {"quantity": "largest rise", "definition": "Each method's own largest rise from one state to a later one, between the reactants and the products, among the states that it calculated. In r²SCAN+rVV10 it's from the adsorbed complex to the products apart.", "eV": {"r²SCAN+rVV10": 0.88, "HSE06-D3(BJ)": 0.75, "rev-vdW-DF2": 0.77, "RPBE": 0.57, "ωB97M-V": 0.76}, "agreement": "The slab's 4 methods with dispersion span 0.13 eV, or 15% of r²SCAN+rVV10's value.", "zero_point_term_to_add_eV": {"r²SCAN+rVV10": -0.11}}, {"quantity": "adsorption energy", "definition": "The energy of the adsorbed complex less that of the reactants apart. It's negative where the gas binds, before it reacts. Only places near the reacting sites were searched.", "eV": {"r²SCAN+rVV10": -1.15, "HSE06-D3(BJ)": -1.01, "rev-vdW-DF2": -0.92, "RPBE": -0.03, "ωB97M-V": -1.09}, "agreement": "The slab's 4 methods with dispersion agree on the sign, and span 0.23 eV, or 20% of r²SCAN+rVV10's value.", "zero_point_term_to_add_eV": {"r²SCAN+rVV10": 0.03}}, {"quantity": "reaction energy", "definition": "The energy of the products apart less that of the reactants apart. It's negative where the step releases energy. The surface after was relaxed from this path's end, and may not be in its lowest form.", "eV": {"r²SCAN+rVV10": -0.27, "HSE06-D3(BJ)": -0.25, "rev-vdW-DF2": -0.15, "RPBE": 0.45, "ωB97M-V": -0.32}, "agreement": "The slab's 4 methods with dispersion agree on the sign, and span 0.17 eV, or 63% of r²SCAN+rVV10's value. RPBE, without dispersion, has the opposite sign to r²SCAN+rVV10.", "zero_point_term_to_add_eV": {"r²SCAN+rVV10": -0.08}}, {"quantity": "reaction energy before anything leaves", "definition": "The energy of the path's end less that of the reactants apart.", "eV": {"r²SCAN+rVV10": -0.99, "HSE06-D3(BJ)": -0.88, "rev-vdW-DF2": -0.77, "RPBE": 0.16, "ωB97M-V": -0.98}, "agreement": "The slab's 4 methods with dispersion agree on the sign, and span 0.22 eV, or 22% of r²SCAN+rVV10's value. RPBE, without dispersion, has the opposite sign to r²SCAN+rVV10.", "zero_point_term_to_add_eV": {"r²SCAN+rVV10": 0.0}}, {"quantity": "desorption energy of what leaves", "definition": "The energy of the products apart less that of the path's end. It includes the surface's relaxation afterwards, and no barrier to it was searched for.", "eV": {"r²SCAN+rVV10": 0.72, "HSE06-D3(BJ)": 0.63, "rev-vdW-DF2": 0.62, "RPBE": 0.28, "ωB97M-V": 0.66}, "agreement": "The slab's 4 methods with dispersion agree on the sign, and span 0.10 eV, or 14% of r²SCAN+rVV10's value. RPBE, without dispersion, has the same sign as r²SCAN+rVV10.", "zero_point_term_to_add_eV": {"r²SCAN+rVV10": -0.08}}], "notes": ["Where two minima follow each other on the path, the saddle between them wasn't located. They can differ in conformation or in bonding.", "The potential also found a route to the products apart with no saddle, whose top it puts at -0.3 eV, so the gas may be able to leave without crossing this one.", "The first search's path had its top at -0.63 eV from the reactants apart in r²SCAN+rVV10, and a saddle at which none of the step's bonds was clearly changing. So the search was repeated from another seed. That gave a path whose saddles and end reach -0.47 eV, and whose reaction energy is +0.13 eV. It may have had no saddle, or a higher start. It was less sound or not clearly better, so this record gives the first. The first's reaction energy is -0.27 eV.", "No rate is given, since the barrier or the vibrations that were calculated don't support one."], "states": {"about": "All of these are r²SCAN+rVV10's, unless a key names another method. An atom's number is its place in the cell, and a bonded neighbour is any atom within about 1.3 times the sum of the covalent radii, which at a saddle can be a mere contact. Energies count from the surface before the step, with any arriving gas far away. An imaginary wavenumber is from DFT's curvature along a direction that the optimiser's model gave, so its size is a lower limit. Stiff vibrations are the harmonic ones above 1300 cm⁻¹, of the atoms around the reacting bonds alone. A slab's gap and edges are those of the whole thin slab at its k-points, surface states and underside included, so they aren't the material's own. Where a molecule has no bound empty level, its LUMO is a state of its box. The dipole is the whole cell's, and is positive where its positive end is on top.", "in_order": [{"state": "the surface before the step", "is": "a minimum", "bonded_neighbours_Å": {"La27": "9 F at 2.37 to 2.97", "F97": "La22 2.37, La5 2.42"}, "bader_charges_e": {"La27": 2.39, "F97": -0.79}, "gap_eV": {"r²SCAN+rVV10": 6.93, "HSE06-D3(BJ)": 9.03}, "band_edges_from_the_vacuum_eV": {"r²SCAN+rVV10": {"highest_filled": -8.97, "lowest_empty": -2.04}, "HSE06-D3(BJ)": {"highest_filled": -10.03, "lowest_empty": -1.0}}, "dipole_e_Å": 0.01}, {"state": "the arriving gas", "is": "a molecule of C₂HO₂F₃", "lengths_Å": {"H109–O110": 0.97}, "stiff_vibrations_per_cm": [1405, 1850, 3724], "bonded_neighbours_Å": {"H109": "O110 0.97", "O110": "H109 0.97, C111 1.34", "O116": "C111 1.19"}, "bader_charges_e": {"H109": 0.61, "O110": -1.14, "O116": -1.18}, "homo_lumo_gap_eV": {"r²SCAN+rVV10": 5.75, "HSE06-D3(BJ)": 7.22}}, {"state": "the adsorbed complex", "is": "a minimum off the path, the lowest that was found with the gas whole, which may lie at another site", "energy_eV": -1.15, "lengths_Å": {"H109–O110": 1.03, "O116–La22": 2.65, "F113–La19": 2.89}, "stiff_vibrations_per_cm": [1368, 1503, 1768, 2694], "bonded_neighbours_Å": {"La19": "10 F at 2.35 to 2.94", "La22": "9 F at 2.41 to 2.96, O116 2.65", "H109": "O110 1.03", "O110": "H109 1.03, C111 1.30", "F113": "C112 1.37, La19 2.89", "O116": "C111 1.21, La22 2.65"}, "bader_charges_e": {"La19": 2.4, "La22": 2.4, "H109": 0.67, "O110": -1.21, "F113": -0.66, "O116": -1.22, "sum over the atoms from the gas": -0.02}, "gap_eV": {"r²SCAN+rVV10": 5.56, "HSE06-D3(BJ)": 7.03}, "dipole_e_Å": 0.01, "other_bonds_since_the_reactants": "La19–F113 and La22–O116 formed"}, {"state": "the path's start", "is": "a minimum", "energy_eV": -1.09, "lengths_Å": {"O116–La27": 2.6, "H109–F97": 1.48, "H109–O110": 1.02}, "other_bonds_since_the_reactants": "La19–F114 formed"}, {"state": "intermediate 1", "is": "a minimum", "energy_eV": -0.8, "lengths_Å": {"O116–La27": 2.58, "H109–F97": 1.04, "H109–O110": 1.33}, "other_bonds_since_the_reactants": "La19–F114 and La22–O110 formed, and La22–F97 parted"}, {"state": "the saddle", "is": "a saddle", "energy_eV": -0.63, "lengths_Å": {"O116–La27": 2.58, "H109–F97": 0.98, "H109–O110": 1.5}, "angles_deg": {"O110–H109–F97": 167}, "imaginary_wavenumber_per_cm": 34, "stiff_vibrations_per_cm": [1412, 1700, 2915], "bonded_neighbours_Å": {"La27": "9 F at 2.40 to 2.97, O116 2.58", "F97": "H109 0.98, La5 2.52", "H109": "F97 0.98", "O110": "C111 1.28, La22 2.61", "O116": "C111 1.22, La27 2.58"}, "bader_charges_e": {"La27": 2.39, "F97": -0.76, "H109": 0.73, "O110": -1.28, "O116": -1.23}, "gap_eV": {"r²SCAN+rVV10": 5.44, "HSE06-D3(BJ)": 6.94}, "dipole_e_Å": -0.28, "other_bonds_since_the_reactants": "La22–O110 formed, and La22–F97 parted"}, {"state": "the path's end", "is": "a minimum", "energy_eV": -0.99, "lengths_Å": {"O116–La27": 2.59, "H109–F97": 0.98, "H109–O110": 2.93}, "stiff_vibrations_per_cm": [1432, 1709, 3028], "bonded_neighbours_Å": {"La27": "9 F at 2.40 to 3.00, O116 2.59", "F97": "H109 0.98, La5 2.61", "H109": "F97 0.98, La5 2.65", "O110": "C111 1.27, La22 2.57, La5 2.64", "O116": "C111 1.23, La27 2.59"}, "bader_charges_e": {"La27": 2.39, "F97": -0.77, "H109": 0.75, "O110": -1.29, "O116": -1.22}, "gap_eV": {"r²SCAN+rVV10": 5.55, "HSE06-D3(BJ)": 7.09}, "dipole_e_Å": -0.25, "other_bonds_since_the_reactants": "La5–H109, La5–O110, La22–O110 and La22–F113 formed, and La22–F97 parted"}, {"state": "the surface after the step", "is": "a minimum", "lengths_Å": {"O116–La27": 2.58}, "stiff_vibrations_per_cm": [1429, 1704], "bonded_neighbours_Å": {"La27": "9 F at 2.40 to 3.02, O116 2.58", "O110": "C111 1.27, La22 2.61, La5 2.65", "O116": "C111 1.23, La27 2.58"}, "bader_charges_e": {"La27": 2.39, "O110": -1.29, "O116": -1.23}, "gap_eV": {"r²SCAN+rVV10": 5.53, "HSE06-D3(BJ)": 7.07}, "band_edges_from_the_vacuum_eV": {"r²SCAN+rVV10": {"highest_filled": -8.18, "lowest_empty": -2.65}, "HSE06-D3(BJ)": {"highest_filled": -9.13, "lowest_empty": -2.07}}, "dipole_e_Å": -0.17, "other_bonds_since_the_reactants": "La5–O110, La22–O110 and La22–F113 formed"}, {"state": "the leaving gas", "is": "a molecule of HF", "lengths_Å": {"H109–F97": 0.92}, "stiff_vibrations_per_cm": [4093], "bonded_neighbours_Å": {"F97": "H109 0.92", "H109": "F97 0.92"}, "bader_charges_e": {"F97": -0.72, "H109": 0.72}, "homo_lumo_gap_eV": {"r²SCAN+rVV10": 9.74, "HSE06-D3(BJ)": 10.74}}]}, "structures": {"about": "Positions in Å of the reacting groups and the atoms that hold them, with the vacuum along +z. The minima and saddles are r²SCAN+rVV10's. The slab is periodic in its plane, so two bonded atoms may be printed a cell apart.", "the path's start": "La5 2.15 6.01 14.45; La19 8.36 2.40 14.50; La22 6.14 6.08 14.42; La27 4.07 2.25 14.54; F97 4.17 5.56 15.82; H109 4.86 5.12 17.05; O110 5.56 4.67 17.64; C111 5.34 3.39 17.57; C112 6.47 2.56 18.23; F113 6.99 3.17 19.29; F114 7.48 2.40 17.32; F115 6.04 1.36 18.57; O116 4.39 2.85 17.04", "the saddle": "La5 2.02 6.05 14.46; La19 8.37 2.39 14.48; La22 6.23 6.11 14.47; La27 4.07 2.27 14.54; F97 2.31 5.64 16.93; H109 3.29 5.55 16.87; O110 4.71 5.33 16.45; C111 5.03 4.21 16.99; C112 6.35 4.22 17.80; F113 7.08 5.31 17.49; F114 7.08 3.13 17.53; F115 6.09 4.25 19.10; O116 4.39 3.17 16.93", "the path's end": "La5 2.11 5.94 14.46; La19 8.35 2.40 14.47; La22 6.21 6.12 14.46; La27 4.07 2.27 14.54; F97 1.74 6.25 17.03; H109 2.10 7.13 16.83; O110 4.24 5.35 15.91; C111 4.52 4.53 16.84; C112 5.42 5.16 17.93; F113 6.53 5.66 17.28; F114 5.86 4.29 18.83; F115 4.83 6.17 18.55; O116 4.24 3.34 16.90"}, "notes_on_the_results": {"doubts": ["H109–O110 parted between the path's start and intermediate 1, where no saddle was located, so the saddles given are those of other parts of the step.", "Another proposed path, which might be lower, came to nothing in DFT. It reacted in another way first.", "At the saddle none of the step's own bonds is clearly forming or breaking: each is either well beyond a bond's length or little changed by the unstable mode, in which F115 moves most. So it's either a very loose saddle or that of another motion on the way, such as a group's turning. Values that rest on it are this path's, and a better path may lie lower.", "In the adsorbed complex, from which the barrier counts, the gas is bonded to La19 and La22 and not to the reacting site. It binds there by 1.15 eV in r²SCAN+rVV10, so much of that value may be its release, and not the reaction's own barrier."]}, "run_times": ["search for a molecule's low forms with the learned potential OrbMol-v2, 2 runs (2 to 8 atoms): 16 to 22 s each on 8 vCPUs (AMD EPYC).", "search for the step's paths with the learned potential PET-MAD and D3(BJ), 2 runs (116 atoms): 4,096 to 7,103 s each on 16 vCPUs (Intel Xeon).", "r²SCAN+rVV10 relaxation, with the learned potential PET-MAD choosing the steps, 15 runs (108 to 116 atoms): 36 to 274 s each on 16 vCPUs (AMD EPYC, AMD EPYC 9755, Intel Xeon, Intel Xeon 6975P-C).", "r²SCAN+rVV10 single point, with a search for lower electronic states, 22 runs (108 to 116 atoms): 63 to 181 s each on 16 vCPUs (AMD EPYC, AMD EPYC 9755, Intel Xeon, Intel Xeon 6975P-C).", "r²SCAN+rVV10 relaxation of a molecule in the DFT code, with the learned potential PET-MAD choosing the steps, 4 runs (2 to 8 atoms): 12 to 24 s each on 8 vCPUs (AMD EPYC, AMD EPYC 9755).", "r²SCAN+rVV10 single point of a molecule in the DFT code, with a search for lower electronic states, 6 runs (2 to 8 atoms): 14 to 38 s each on 8 vCPUs (AMD EPYC, AMD EPYC 9755).", "r²SCAN+rVV10 search for saddles and their ends in the DFT code, with the learned potential PET-MAD choosing the steps, 2 runs (116 atoms): 9,118 to 14,344 s each on 16 vCPUs (Intel Xeon 6975P-C).", "rev-vdW-DF2 single point of a molecule in the DFT code, with a search for lower electronic states, 4 runs (2 to 8 atoms): 14 to 27 s each on 8 vCPUs (AMD EPYC, Intel Xeon).", "RPBE single point of a molecule in the DFT code, with a search for lower electronic states, 4 runs (2 to 8 atoms): 8 to 14 s each on 8 vCPUs (AMD EPYC).", "HSE06-D3(BJ) single point of a molecule in the DFT code, with a search for lower electronic states, 3 runs (2 to 8 atoms): 13 to 32 s each on 8 vCPUs (AMD EPYC, Intel Xeon).", "ωB97M-V single point of a molecule in the DFT code, with a search for lower electronic states, 3 runs (2 to 8 atoms): 36 to 66 s each on 8 vCPUs (AMD EPYC).", "rev-vdW-DF2 single point, with a search for lower electronic states, 3 runs (108 to 114 atoms): 46 to 170 s each on 16 vCPUs (AMD EPYC, AMD EPYC 9755).", "RPBE single point, with a search for lower electronic states, 3 runs (108 to 114 atoms): 44 to 104 s each on 16 vCPUs (AMD EPYC, AMD EPYC 9755).", "HSE06-D3(BJ) single point, with a search for lower electronic states (108 atoms): 15 s on one H200.", "ωB97M-V single point, with a search for lower electronic states, 2 runs (108 atoms): 28 to 36 s each on one H200.", "rev-vdW-DF2 single points on 4 structures in the DFT code, with a search for lower electronic states, 2 runs (116 atoms): 359 to 507 s each on 16 vCPUs (AMD EPYC 9755, Intel Xeon 6975P-C).", "RPBE single points on 4 structures in the DFT code, with a search for lower electronic states, 2 runs (116 atoms): 312 to 347 s each on 16 vCPUs (AMD EPYC 9755, Intel Xeon 6975P-C).", "HSE06-D3(BJ) single points on 4 structures in the DFT code, with a search for lower electronic states, 2 runs (116 atoms): 65 to 76 s each on one H100.", "ωB97M-V single points on 4 structures in the DFT code, with a search for lower electronic states, 2 runs (116 atoms): 163 to 199 s each on one H100.", "r²SCAN+rVV10 force constants by finite differences in the DFT code, 9 runs (108 to 116 atoms): 623 to 1,581 s each on 16 vCPUs (AMD EPYC 9755, Intel Xeon, Intel Xeon 6975P-C).", "r²SCAN+rVV10 force constants by finite differences in the DFT code, 2 runs (2 to 8 atoms): 41 to 210 s each on 8 vCPUs (AMD EPYC).", "search for bound states with the learned potential PET-MAD and D3(BJ) (116 atoms): 276 s on 16 vCPUs (Intel Xeon).", "HSE06-D3(BJ) single point, with a search for lower electronic states, 2 runs (108 to 114 atoms): 15 to 17 s each on one H100.", "search for low forms with the learned potential PET-MAD and D3(BJ) (114 atoms): 1,551 s on 16 vCPUs (AMD EPYC).", "ωB97M-V single point, with a search for lower electronic states (114 atoms): 42 s on one H100.", "r²SCAN+rVV10 relaxation of a molecule in the DFT code, with the learned potential OrbMol-v2 choosing the steps, 2 runs (2 to 8 atoms): 12 to 20 s each on 16 vCPUs (AMD EPYC).", "HSE06-D3(BJ) single point of a molecule in the DFT code, with a search for lower electronic states (8 atoms): 15 s on one H200.", "ωB97M-V single point of a molecule in the DFT code, with a search for lower electronic states (8 atoms): 19 s on one H200."]}